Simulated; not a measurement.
{"material": "amorphous SiO₂/largely crystalline HfO₂ with an oxide layer of 75% Nb and 25% Zr", "family": "dipole layers between amorphous silica and largely crystalline hafnia", "design": {"dopant": "Nb", "codopant": "Zr", "share": 25}, "added_cations_1e14_per_cm2": {"Nb": 5.44, "Zr": 1.81}, "method": "Learned potentials made this structure. NEP89 quenched the two films, and PET-MAD relaxed them, and then, with every mass set to 25 u, melted the middle of the stack at 5000 K, held it at 3200 K for 4.5 ps, cooled it to 1400 K in 9 ps and then to 100 K, and relaxed it. r²SCAN at 500 eV (PAW, Γ point, dipole correction) then relaxed it for up to 12 steps, towards 0.12 eV/Å. Atoms tagged 0 stayed where the potentials put them, and those tagged 2 moved as one body. The undoped stacks' and crystalline oxides' values were calculated beforehand in the DFT code, with the same PAW files. A threshold shift is the vacuum step of a blank, which is the same stack with a layer of HfO₂, less this stack's.", "check_against_measurements": "This method missed its check: for six elements, differences between mean shifts were 0.32 V off, where 0.25 was allowed and predicting no change gives 0.44. That supports a large change's direction, and not its size. The other quantities are unchecked. No measured shift was compared for Nb. No measured shift was compared for Zr.", "limits": "There is no silicon channel, gate metal or fixed charge, and the layer was put at the interface by hand. The potentials have no explicit long-range electrostatics. PET-MAD's energies favour large dipoles more than r²SCAN's do, so it probably exaggerates differences between layers. The slab's free faces can set its gap. The melt's height is fixed by an assumed volume for each oxide, which the added thickness mostly repeats.", "note": "This is one small glass. Its step scatters from glass to glass by 0.6 to 1.2 V, depending on the layer, so only the mean of many is a prediction. A state's shares are as the DFT code divides it among the atoms, and another division would give other shares.", "zero_of_the_shifts": "The blank only adds HfO₂ to HfO₂, which should shift nothing, yet its vacuum step lies 0.26 ± 0.05 V from that of the stack with no layer, for an unknown cause. So the zero of these shifts is unsure by about that much, and those from the blank were mostly more negative than the measured ones. This layer's mean shift is negative from the blank and positive from the stack with no layer, so the calculation doesn't show which way it moves a threshold.", "threshold_shift_of_all_cells_V": {"mean": -0.156, "standard_error": 0.06, "cells": 126, "mean_from_the_stack_with_no_layer": 0.112}, "r2SCAN": {"vacuum_step_hafnia_less_silica_eV": -1.495, "slab_gap_eV": 3.549, "highest_filled_state_shares": {"O": 0.94, "Si": 0.0, "Hf": 0.05, "Nb": 0.01, "Zr": 0.0}, "lowest_empty_state_shares": {"O": 0.31, "Si": 0.0, "Hf": 0.03, "Nb": 0.56, "Zr": 0.1}, "threshold_shift_V": 0.219, "largest_force_left_eV_per_angstrom": 0.065, "dopants": {"Nb": {"effective_coordination_number": 4.68, "oxygen_bond_angstrom": 1.912, "share_of_its_oxygens_on_Si": 0.3, "share_of_its_oxygens_on_Hf": 0.52}, "Zr": {"effective_coordination_number": 5.08, "oxygen_bond_angstrom": 2.072, "share_of_its_oxygens_on_Si": 0.36, "share_of_its_oxygens_on_Hf": 0.45}}, "Si_O_Si_bridges": 42, "oxygens_on_one_Si": 12, "O_O_bonds": 0}, "structure_from_the_learned_potentials": {"cell_angstrom": [10.5, 10.5, 30.0], "elements": "O O O O O O Si O Si Si Si O O O O O Si Si Si O O O O O O Si Si Si O O O Si O O O O Si O O O O Si O O O O Si Si O O Si Si O O Si O O O O O Si Si Si Si O O O Si O O O Si O O Hf O O Hf Hf Hf O O O Hf O O O O Hf O O O Hf O O Hf O O O O Hf O Hf O O Hf O O O O O O Hf Hf Hf O Hf Hf O O O Hf Hf O Hf O O O Hf O Hf O O O O O O O O Hf Hf O O Hf Nb O O O O Nb O O Nb O Zr O O O O Nb O Zr O Nb O O O O O O Nb", "tags": "010001100100101110101101100111011110100001101111011100001100000110101010222211121121122122122121222111221222211122111111122211121211212121222211111111111111111111111111111", "positions_angstrom": [[2.609, 7.785, 8.438], [7.744, 7.427, 13.495], [5.663, 5.964, 8.655], [4.306, 8.141, 6.49], [8.296, 1.01, 6.327], [9.502, 0.122, 10.814], [9.001, 5.763, 10.882], [8.242, 5.737, 7.65], [5.286, 4.387, 8.589], [0.764, 7.518, 12.149], [10.488, 8.053, 6.604], [6.395, 3.799, 7.58], [3.717, 2.705, 12.016], [2.153, 3.563, 5.87], [4.974, 3.891, 10.099], [1.258, 9.958, 9.518], [3.635, 4.021, 11.051], [8.825, 5.439, 6.164], [1.311, 8.341, 9.233], [3.838, 4.085, 7.927], [4.423, 0.919, 10.317], [3.808, 5.373, 11.935], [0.274, 1.742, 6.16], [8.087, 5.115, 12.089], [2.982, 9.756, 14.591], [6.728, 1.001, 6.657], [0.624, 3.317, 6.404], [4.263, 9.314, 13.683], [7.951, 6.582, 9.91], [2.24, 0.6, 12.225], [6.477, 1.127, 8.285], [5.633, 0.293, 9.43], [3.873, 5.829, 17.177], [6.82, 10.27, 10.422], [6.65, 5.371, 14.363], [6.797, 8.0, 7.674], [0.734, 3.681, 9.607], [1.538, 8.068, 6.086], [9.853, 0.628, 8.354], [2.889, 5.972, 6.415], [6.051, 10.086, 6.233], [3.372, 6.428, 13.096], [0.592, 2.114, 10.075], [4.785, 4.361, 5.51], [4.683, 0.111, 12.768], [2.194, 4.113, 10.236], [3.74, 1.084, 11.809], [0.116, 0.6, 9.742], [9.567, 6.902, 5.866], [10.015, 4.656, 10.182], [8.005, 0.242, 11.401], [10.168, 5.61, 15.708], [9.976, 4.324, 5.834], [4.895, 9.647, 8.554], [7.15, 6.618, 8.467], [6.222, 2.207, 5.673], [3.933, 7.965, 12.831], [1.463, 7.707, 10.696], [7.487, 4.775, 5.401], [0.604, 3.731, 7.958], [3.409, 4.463, 6.393], [5.507, 8.925, 7.236], [6.265, 3.812, 5.959], [7.992, 5.818, 13.56], [8.062, 9.899, 12.788], [0.049, 7.833, 8.256], [0.266, 7.055, 16.206], [2.859, 7.511, 6.855], [9.868, 6.847, 11.71], [9.984, 9.557, 6.255], [9.468, 5.628, 14.259], [9.77, 0.587, 6.747], [8.857, 3.522, 22.585], [1.864, 8.773, 22.592], [7.108, 10.186, 23.07], [3.608, 1.127, 24.599], [10.468, 4.681, 20.987], [4.862, 2.249, 17.576], [5.66, 3.037, 20.589], [5.359, 2.274, 24.173], [8.43, 3.957, 18.827], [1.07, 8.26, 18.529], [3.613, 8.818, 24.55], [9.055, 3.206, 20.558], [10.098, 1.34, 13.741], [1.861, 6.051, 22.782], [7.11, 6.377, 24.594], [0.076, 7.346, 20.968], [7.109, 4.936, 23.069], [1.86, 3.523, 22.588], [0.829, 3.458, 18.556], [5.363, 3.52, 22.586], [3.609, 10.186, 23.074], [5.79, 6.723, 19.073], [8.859, 8.771, 22.588], [4.138, 5.686, 19.244], [0.111, 6.377, 24.597], [5.358, 0.799, 22.785], [7.11, 1.128, 24.595], [6.967, 1.828, 17.555], [9.848, 8.747, 17.309], [7.427, 1.964, 20.533], [8.859, 2.274, 24.17], [3.611, 3.569, 24.544], [2.061, 5.824, 19.117], [1.862, 7.522, 24.174], [1.86, 0.801, 22.784], [0.109, 1.129, 24.597], [3.612, 6.375, 24.595], [1.751, 0.513, 18.304], [9.116, 5.115, 16.77], [3.647, 4.623, 20.926], [0.11, 10.188, 23.073], [3.61, 4.936, 23.069], [7.055, 0.399, 19.132], [5.233, 3.429, 15.884], [7.619, 5.874, 18.975], [1.682, 3.927, 20.307], [7.116, 4.58, 20.884], [3.012, 10.006, 20.766], [0.238, 2.066, 20.615], [5.36, 7.523, 24.17], [1.86, 2.274, 24.172], [0.109, 8.819, 24.548], [5.715, 8.291, 20.421], [3.758, 7.443, 20.406], [7.206, 9.838, 20.959], [8.86, 0.798, 22.782], [1.783, 8.133, 20.511], [5.358, 8.771, 22.586], [8.245, 3.282, 16.856], [7.483, 7.265, 20.67], [5.36, 6.048, 22.78], [5.207, 1.428, 19.436], [7.107, 8.82, 24.545], [5.231, 3.96, 18.89], [7.11, 3.57, 24.547], [5.855, 9.394, 18.833], [0.107, 3.57, 24.544], [0.11, 4.938, 23.07], [8.86, 7.523, 24.173], [8.861, 6.05, 22.783], [8.9, 9.904, 18.744], [9.06, 8.504, 20.445], [1.713, 0.785, 20.167], [9.904, 2.303, 16.702], [0.336, 9.912, 20.87], [1.738, 6.547, 13.036], [7.718, 1.745, 12.014], [2.52, 10.212, 16.645], [7.495, 0.473, 14.997], [1.81, 1.452, 15.606], [7.423, 9.037, 14.421], [8.966, 7.303, 18.6], [1.152, 0.056, 13.838], [8.335, 8.599, 15.957], [5.556, 8.946, 14.621], [0.621, 9.744, 16.019], [2.851, 2.225, 20.383], [8.3, 1.666, 13.85], [6.659, 5.4, 17.106], [2.024, 6.772, 17.267], [3.926, 5.944, 14.535], [5.342, 5.226, 15.77], [3.028, 3.038, 17.43], [0.529, 8.874, 13.0], [1.071, 4.708, 15.912], [3.055, 8.438, 16.902], [4.166, 0.545, 16.811], [8.052, 3.199, 14.8], [1.261, 2.94, 16.785]]}, "structure_after_r2SCAN": {"cell_angstrom": [10.5, 10.5, 30.0], "elements": "O O O O O O Si O Si Si Si O O O O O Si Si Si O O O O O O Si Si Si O O O Si O O O O Si O O O O Si O O O O Si Si O O Si Si O O Si O O O O O Si Si Si Si O O O Si O O O Si O O Hf O O Hf Hf Hf O O O Hf O O O O Hf O O O Hf O O Hf O O O O Hf O Hf O O Hf O O O O O O Hf Hf Hf O Hf Hf O O O Hf Hf O Hf O O O Hf O Hf O O O O O O O O Hf Hf O O Hf Nb O O O O Nb O O Nb O Zr O O O O Nb O Zr O Nb O O O O O O Nb", "tags": "010001100100101110101101100111011110100001101111011100001100000110101010222211121121122122122121222111221222211122111111122211121211212121222211111111111111111111111111111", "positions_angstrom": [[2.609, 7.785, 8.438], [7.656, 7.273, 13.349], [5.663, 5.964, 8.655], [4.306, 8.141, 6.49], [8.296, 1.01, 6.327], [9.555, -0.005, 10.766], [8.992, 5.696, 10.825], [8.242, 5.737, 7.65], [5.286, 4.387, 8.589], [0.735, 7.447, 12.111], [10.488, 8.053, 6.604], [6.395, 3.799, 7.58], [3.709, 2.65, 12.006], [2.153, 3.563, 5.87], [4.985, 3.842, 10.081], [1.31, 9.961, 9.46], [3.638, 3.955, 11.022], [8.825, 5.439, 6.164], [1.311, 8.341, 9.217], [3.838, 4.085, 7.927], [4.491, 0.91, 10.318], [3.81, 5.316, 11.872], [0.274, 1.742, 6.16], [8.049, 4.978, 11.955], [2.937, 9.548, 14.446], [6.728, 1.001, 6.657], [0.624, 3.317, 6.404], [4.264, 9.201, 13.578], [7.962, 6.584, 9.895], [2.257, 0.512, 12.126], [6.477, 1.127, 8.285], [5.666, 0.263, 9.415], [3.822, 5.524, 17.037], [6.859, 10.117, 10.316], [6.558, 5.175, 14.174], [6.797, 8.0, 7.674], [0.736, 3.641, 9.595], [1.538, 8.068, 6.086], [9.853, 0.628, 8.354], [2.889, 5.972, 6.415], [6.051, 10.086, 6.233], [3.37, 6.373, 13.014], [0.584, 2.082, 10.078], [4.785, 4.361, 5.51], [4.685, 0.047, 12.74], [2.199, 4.055, 10.216], [3.758, 1.031, 11.781], [0.147, 0.568, 9.72], [9.567, 6.902, 5.866], [10.015, 4.606, 10.139], [8.036, 0.098, 11.292], [10.084, 5.352, 15.586], [9.976, 4.324, 5.834], [4.895, 9.647, 8.554], [7.15, 6.618, 8.467], [6.222, 2.207, 5.673], [3.974, 7.874, 12.685], [1.426, 7.693, 10.67], [7.487, 4.775, 5.401], [0.604, 3.731, 7.958], [3.409, 4.463, 6.393], [5.507, 8.925, 7.236], [6.265, 3.812, 5.959], [7.904, 5.664, 13.424], [8.06, 9.775, 12.686], [0.049, 7.833, 8.256], [0.195, 6.789, 16.08], [2.859, 7.511, 6.855], [9.858, 6.733, 11.701], [9.984, 9.557, 6.255], [9.357, 5.446, 14.16], [9.77, 0.587, 6.747], [8.79, 3.097, 22.397], [1.797, 8.348, 22.404], [7.041, 9.762, 22.883], [3.541, 0.702, 24.412], [10.401, 4.281, 20.802], [4.826, 1.96, 17.357], [5.596, 2.689, 20.387], [5.292, 1.849, 23.985], [8.364, 3.61, 18.657], [1.053, 7.961, 18.353], [3.546, 8.393, 24.363], [8.98, 2.815, 20.376], [10.097, 1.272, 13.579], [1.794, 5.626, 22.595], [7.043, 5.953, 24.407], [-0.001, 6.957, 20.741], [7.042, 4.512, 22.881], [1.793, 3.098, 22.4], [0.768, 3.132, 18.36], [5.296, 3.095, 22.398], [3.542, 9.761, 22.886], [5.747, 6.334, 18.947], [8.792, 8.346, 22.401], [4.082, 5.329, 19.075], [0.044, 5.952, 24.409], [5.291, 0.374, 22.597], [7.043, 0.703, 24.407], [6.922, 1.504, 17.378], [9.826, 8.497, 17.142], [7.36, 1.578, 20.341], [8.792, 1.85, 23.982], [3.544, 3.144, 24.357], [1.997, 5.509, 18.959], [1.795, 7.097, 23.987], [1.793, 0.376, 22.596], [0.042, 0.704, 24.41], [3.544, 5.951, 24.408], [1.707, 0.188, 18.13], [9.066, 4.803, 16.661], [3.602, 4.215, 20.733], [0.043, 9.763, 22.885], [3.543, 4.512, 22.881], [6.965, 0.042, 18.946], [5.195, 3.199, 15.71], [7.605, 5.557, 18.753], [1.615, 3.549, 20.115], [7.06, 4.178, 20.72], [2.963, 9.62, 20.594], [0.178, 1.686, 20.401], [5.293, 7.098, 23.983], [1.793, 1.849, 23.985], [0.042, 8.394, 24.36], [5.665, 7.908, 20.238], [3.709, 7.063, 20.244], [7.134, 9.451, 20.766], [8.792, 0.373, 22.595], [1.721, 7.726, 20.326], [5.291, 8.346, 22.398], [8.229, 2.93, 16.701], [7.459, 6.882, 20.471], [5.293, 5.624, 22.592], [5.136, 1.1, 19.21], [7.04, 8.395, 24.357], [5.214, 3.633, 18.687], [7.043, 3.146, 24.359], [5.775, 9.022, 18.653], [0.04, 3.145, 24.356], [0.042, 4.513, 22.882], [8.793, 7.098, 23.986], [8.794, 5.625, 22.595], [8.844, 9.62, 18.565], [9.005, 8.154, 20.248], [1.659, 0.398, 20.001], [9.883, 1.997, 16.494], [0.277, 9.519, 20.696], [1.739, 6.502, 12.981], [7.716, 1.607, 11.863], [2.486, 9.888, 16.498], [7.569, 0.287, 14.915], [1.796, 1.198, 15.439], [7.405, 8.879, 14.306], [8.92, 7.03, 18.392], [1.14, -0.028, 13.72], [8.307, 8.35, 15.811], [5.541, 8.838, 14.531], [0.6, 9.5, 15.86], [2.783, 1.846, 20.19], [8.286, 1.497, 13.702], [6.603, 5.215, 16.915], [1.983, 6.467, 17.094], [3.873, 5.869, 14.462], [5.293, 5.006, 15.608], [2.991, 2.79, 17.249], [0.449, 8.792, 12.947], [0.998, 4.456, 15.734], [3.023, 8.115, 16.691], [4.117, 0.26, 16.611], [7.977, 3.013, 14.657], [1.234, 2.677, 16.596]]}, "run_times": ["melt and quench of 2 cells with the learned potential PET-MAD, 64 runs (171 atoms): 4,089 to 6,558 s each on 4 vCPUs (AMD EPYC).", "r²SCAN relaxation, 128 runs (171 atoms): 105 to 1,025 s each on 16 vCPUs (AMD EPYC, Intel Xeon).", "HSE06 single point, 4 runs (171 atoms): 503 to 756 s each on 16 vCPUs (AMD EPYC)."]}